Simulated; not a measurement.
{"formula": "Nb5Si3", "space_group": "I4/mcm", "property": "relaxed structure and ground state", "method": {"name": "BEEF-vdW", "program": "VASP 6.6.1", "in_general": "The crystal is relaxed with density functional theory in VASP, a plane-wave PAW code, using BEEF-vdW, a nonlocal van der Waals functional that was trained on molecules, solids and surfaces, with spin. DFT starts from a learned potential's guess (PET-MAD or PET-OMat) where that lies near the starting structure, and from the starting structure too where the guess goes far. A few collinear magnetic orders are tried wherever a moment survives, and the relaxation keeps the starting symmetry unless such an order lowers it. All this is at 0 K, for perfectly ordered crystals, without zero-point energy, spin–orbit coupling or a Hubbard U. VASP gives the energies, forces and stresses, and our own optimiser moves the atoms and the cell, with the stress corrected for the finite cutoff."}, "values": {"volume_Å3_per_atom": 16.22, "density_g_per_cm3": 7.02, "formation_energy_eV_per_atom": -0.686, "band_gap_eV": 0.0, "magnetic_order": "none"}, "structure": {"cell": {"a": 6.599, "c": 11.92}, "sites": [["Nb", "4c", 0, 0, 0], ["Nb", "16l", 0.166, 0.666, 0.1491], ["Si", "4a", 0, 0, 0.25], ["Si", "8h", 0.371, 0.871, 0]], "relaxed_in": "BEEF-vdW", "starting_structure": "a measured one from the Crystallography Open Database", "before_relaxation": {"space_group": "I4/mcm", "cell": {"a": 6.57, "c": 11.884}, "sites": [["Nb", "4c", 0, 0, 0], ["Nb", "16l", 0.166, 0.666, 0.15], ["Si", "4a", 0, 0, 0.25], ["Si", "8h", 0.375, 0.875, 0]]}}, "measured": ["Measured at an unlisted temperature: a = 6.570 Å and c = 11.884 Å (Monatshefte für Chemie 86, 859, 1955; COD 1528784). The relaxed volume is 1.2% larger. In the measured cell, the relaxed fractional coordinates put every atom within 0.04 Å of its measured place. One Si atom's nearest Si in the measured crystal lies at 2.32 Å, and in the relaxed one those two lie 2.41 Å apart. Either the calculation or the measurement may be at fault, since published coordinates are often much less sure than the cell."], "notes_on_the_results": {"notes": ["Relaxed Nb₅Si₃: space group I4/mcm, 16 atoms in the primitive cell, 16.22 Å³ per atom, 7.02 g/cm³", "Neighbours: Nb1 has 6 Si (4 at 2.59 and 2 at 2.98 Å) and 8 Nb at 3.04 Å. Nb2 has 5 Si (1 at 2.61, 2 at 2.65 and 2 at 2.74 Å) and 11 Nb at 2.87 to 3.55 Å. Si1 has 10 Nb (8 at 2.74 and 2 at 2.98 Å). Si2 has 1 Si at 2.41 Å and 8 Nb (2 at 2.59, 2 at 2.61 and 4 at 2.65 Å).", "Formation energy: −0.686 eV per atom, from bcc Nb (space group Im-3m) and Si (space group Fd-3m).", "Magnetism: no moments. No lower state came from starting with parallel spins.", "Band gap (BEEF-vdW): none, so it is a metal. The density of states at the Fermi level, averaged over about 0.1 eV, is 0.40 per eV per atom."]}, "run_times": {"this_calculation": ["VASP, BEEF-vdW single point, 4 runs (16 atoms): from 65 s (5×5×5 k-mesh, light settings) to 2.6 min (16 k-points, spin-polarised, light settings) on 32 vCPUs, summing to 8.5 min.", "The learned potential PET-OMat, finite-difference Hessian to precondition DFT's relaxation, 2 runs (16 atoms): 12 to 14 s each on 4 vCPUs (AMD EPYC).", "VASP, BEEF-vdW relaxation, 2 runs (16 atoms): 4.3 min (75 k-points, 4 steps) and 5.8 min (200 k-points, 3 steps) on 32 vCPUs (AMD EPYC).", "VASP, BEEF-vdW single point with band energies (16 atoms, 200 k-points, bands at 61 k-points): 3.4 min on 32 vCPUs (AMD EPYC).", "Together these used 12 vCPU-hours."]}}